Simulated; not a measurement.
{"what": "the P 2p, Si 2p and O 1s XPS lines at a defect", "defect": "a dangling bond on Si, backed by three Si", "passivant": "P in place of the Si", "place": "0.9 Å into the Si from interface 1, the upper (001) face of Si under Al₂O₃", "stack": "Al₂O₃ on Si(001)", "series": ["XPS lines: P in place of the Si on the dangling bonds in a stack of Al₂O₃ on Si(001)"], "model": "The clean cell has 255 atoms and is 10.9 × 10.9 Å in the plane. It repeats 17 Å of Si and 15 Å of amorphous Al₂O₃, with no vacuum. The cell is a periodic stack of 17 Å of Si(001), at its own r²SCAN lattice in the plane, and 15 Å of amorphous Al₂O₃, of about 3.2 g/cm³. The channel's two faces have 24 Si–O and 4 Si–H bonds, and 2 Si–Si between their own atoms. The film has just enough oxygen to close every shell. The learned potentials NEP89 and PET-MAD melted the film and cooled it over about 110 ps, with restraints that kept the faces' chosen bonds, the layers and a small dipole, and kept it from crystallising. It was chosen from several such quenches for a clean gap and a weak field in the channel, in r²SCAN. r²SCAN made and undid 12 defects in it, to let it settle, and relaxed its atoms and its period. A real interface has many local structures, and this is only one model. The disorder of so small a cell leaves a built-in field of about 0.7 V/nm in the film, in HSE06, which shifts its levels with depth.", "method": "XPS binding energies by ΔSCF in VASP 6.6.1, with plane waves to 420 eV and PAW potentials, in the screened hybrid HSE06, the meta-GGA r²SCAN and the GGA PBEsol, each self-consistent. A binding energy is the total energy with one core electron taken from one atom, less the ground state's, with the atoms held. The valence electrons relax about the hole. The hole is spherical and has no spin, and the other core electrons are frozen, so there are no multiplets, spin–orbit splittings, satellites or widths. The structures were relaxed beforehand in our DFT code's HSE06. The runs have the one k-point (¼, ¼, ¼). The electron leaves the cell, and the hole's periodic images are removed by this study's own solution of Komsa and Pasquarello's model, with the layers' calculated optical permittivities. That leaves a lone hole at its nearest interface, with the thick layer on each side going on for ever, and with any layer of under 8.5 Å between them as it is. No layer has free carriers. The defect has the lowest form that a search found near its site, from starts that were built by rule or proposed by learned potentials. It's named as it was built, and its bonds show what it became. Only a few of the added and near atoms have a hole. Most near ones were picked for a bond to an added atom or for the largest change of their potential in our DFT code, so they aren't typical. Each charge has the spin that a search for lower electronic states found in our DFT code, and keeps it with the hole. Of the charges that stayed at the defect, those given are up to three that HSE06 has lowest as the Fermi level crosses the gap of Si, with the one at its top, and the neutral one of a bare O vacancy. None under −4 was tried, and those over +4 only for some impurities and added protons. The defect's own images are removed by that model too, with static permittivities, and its cell is lined up with the clean stack at the far atoms. The PAW files are Al_GW, H, O, P_GW and Si_GW. VASP's warning from BRMIX comes once, as a charged cell's run starts from neutral atoms' densities, and is harmless there. Where mixing didn't settle, a run went on by direct minimisation, and any error from FEXCP is that first try's.", "known_errors": "Against measurements, this study's HSE06 values (r²SCAN's at metals) were off on average by 0.32 eV (28.4%) in 55 shifts of atoms at interfaces or defects (with the right sign in 50 of the 51 of 0.3 eV or more), 0.33 eV (12.1%) in 16 shifts between layers (with the right sign in 16 of the 16 of 0.3 eV or more) and 0.42 eV (42% of a typical shift of 1 eV) in 38 lines counted from another element's or from a metal's Fermi level. Our marks are 25% with nine right signs in ten for each of the first two groups, and 0.5 eV for the third. By those, the first misses. Without GeO₂'s values, whose miss led us to change Ge's PAW file, the first group was 0.29 eV (26.6%) off, and the first misses. 49 more measured values have no calculated one. A measured peak's assignment to a bonding is itself often inferred, and some were measured on another shell, as Ga's and Ge's 3d. Of the shifts in the first two groups, Si's 36 were 0.20 eV (10.8%) off; O's 12 were 0.50 eV (32.1%) off. As a test of the frozen core, HSE06's shifts between gas molecules were set against all-electron ΔSCF in PySCF: P 2p was, on average over 2 shifts, 0.44 eV (8%) too large; Si 2p was, on average over 5 shifts, 0.26 eV (12%) too large; O 1s was, on average over 15 shifts, 0.02 eV (1%) off. In r²SCAN, a cell of twice the area moved six shifts in three clean stacks by up to 0.04 eV (4% of a shift of 1 eV), and a 4 × 4 mesh of k-points by up to 0.01. A shift between two layers includes this model's interface dipole. Its error can only be judged from the band offsets, which have the functional's own error too. In our DFT code's HSE06 its barrier for holes from Si into amorphous Al₂O₃, as a mean over its interfaces, is 0.44 eV (14%) under the median of 4 laboratories' measurements, which span 0.8 eV. Over this study's defects the size checks average 0.02, 0.03 and 0.07 eV at charges 0, ±1 and ±2 (about 9, 3 and 6% of the initial-state changes), though far-reaching forms have none. At ±3 and ±4, where few have one, the correction for the defect's images averages 0.4 eV (25%). No higher charge has one, so those are the least sure. ", "conventions": "A shift is positive where the binding energy is higher, and counts from a layer's mean line in the clean stack: Si 2p from that of the Si and O 1s from that of the amorphous Al₂O₃. A mean line is that of the layer's regular inner atoms, with their mean initial state and the mean screening of up to three of them. A shift's initial-state part is that of the core's Kohn–Sham level in the ground state, and its final-state part is the rest, which comes from how the hole is screened. Each binding energy is calculated as a difference from the same line in a gas, and put on an absolute scale by the measured P 2p₃/₂ at 136.87 eV in PH₃ (as given in Perry, J. Am. Chem. Soc., 97, 4899, 1975, on an old scale that is probably about 0.2 eV low), Si 2p at 107.3 eV in SiH₄ (as given in Ozaki, arXiv:1607.05544, 2016) and O 1s at 539.9 eV in H₂O (as given in Huang, J. Chem. Theory Comput., 20, 7990, 2024). A shift uses no measured value. The valence edge of Si is its bulk's, at the layer's middle in the clean stack, in each functional's own bands, and a crystal's includes spin–orbit coupling. Its distance from this cell's last filled level is our DFT code's, with r²SCAN's for PBEsol. A measurement from the Fermi level is higher by that level's height over the edge. An IAO charge is an atom's charge in our DFT code's intrinsic atomic orbitals, in HSE06, without the hole. Atoms keep their numbers in the clean stack. A depth counts from the plane that divides two layers, which an interface's own atoms can lie on either side of. Interface 1 is the upper (001) face of Si under Al₂O₃. Interface 2 is the lower (001) face of Si under Al₂O₃. Added atoms follow the last. A change is an atom's binding energy with the defect, less its own in the clean stack. Places in Å count from the defect's centre, with z across the layers.", "mean_lines_of_the_clean_stack": [{"line": "Si 2p", "layer": "Si", "inner_atoms": 72, "of_which_a_hole_counts_in_the_mean": 1, "shift_eV": "the zero", "Si 2p binding energy from the valence edge of Si, eV": {"HSE06": 99.17, "r²SCAN": 99.29, "PBEsol": 99.62}, "standard_deviation_of_their_initial_state_shifts_in_PBEsol_eV": 0.08, "slope_of_the_layer's_initial_state_shifts_along_z_in_PBEsol_eV_per_nm": 0.03, "part of the line that is screening by the other layers, in the continuum model, eV": 0.02}, {"line": "O 1s", "layer": "amorphous Al₂O₃", "inner_atoms": 62, "of_which_a_hole_counts_in_the_mean": 3, "shift_eV": "the zero", "O 1s binding energy from the valence edge of Si, eV": {"HSE06": 531.23, "r²SCAN": 531.54, "PBEsol": 531.76}, "standard_deviation_of_their_initial_state_shifts_in_PBEsol_eV": 0.49, "slope_of_the_layer's_initial_state_shifts_along_z_in_PBEsol_eV_per_nm": 0.68, "part of the line that is screening by the other layers, in the continuum model, eV": -0.12}], "the_same_atoms_in_the_clean_stack": [{"atom": "Si94", "place": "1.8 Å into the Si from interface 1", "bonds_angstrom": {"Si97": 2.309, "Si81": 2.364, "Si86": 2.375, "Si102": 2.417}, "iao_charge": -0.1, "Si 2p shift, eV": {"HSE06": -0.04, "r²SCAN": -0.04, "PBEsol": -0.05}, "parts_of_PBEsol's_shift_eV": {"initial_state": -0.09, "final_state": 0.04}}, {"atom": "O216", "place": "2.0 Å into the amorphous Al₂O₃ from interface 1", "bonds_angstrom": {"Al127": 1.713, "Al214": 1.765}, "bond_angles_degrees": [138], "iao_charge": -0.94, "O 1s shift, eV": {"HSE06": -2.0, "r²SCAN": -1.98, "PBEsol": -1.92}, "parts_of_PBEsol's_shift_eV": {"initial_state": -1.37, "final_state": -0.55}}], "with_the_defect": [{"charge": "0", "net_spin_moment_mu_B": 0, "Fermi levels at which our DFT code's HSE06 has it lowest of the charges that stayed at the defect, in eV over the valence edge of Si where that layer comes nearest, in a gap of 1.13 eV": [0.0, 1.13], "place": "0.7 Å into the Si from interface 1", "new_bonds_angstrom": {"Si91–P256": 2.28, "Si94–P256": 2.29, "Si98–P256": 2.32}, "atoms_with_a_hole": [{"atom": "P256", "which": "added", "place": "0.7 Å into the Si from interface 1", "bonds_angstrom": {"Si91": 2.275, "Si94": 2.289, "Si98": 2.315}, "bond_angles_degrees": [103, 106, 115], "iao_charge": -0.21, "P 2p₃/₂ binding energy from the valence edge of Si, eV": {"HSE06": 128.42, "r²SCAN": 128.58, "PBEsol": 128.85}}, {"atom": "Si94", "which": "bonded to the added P", "place": "1.7 Å into the Si from interface 1", "bonds_angstrom": {"P256": 2.289, "Si81": 2.364, "Si86": 2.405, "Si102": 2.441}, "iao_charge": 0.04, "Si 2p shift, eV": {"HSE06": 0.5, "r²SCAN": 0.48, "PBEsol": 0.42}, "parts_of_PBEsol's_shift_eV": {"initial_state": 0.41, "final_state": 0.01}, "change_eV": {"HSE06": 0.54, "r²SCAN": 0.52, "PBEsol": 0.47}, "parts_of_PBEsol's_change_eV": {"initial_state": 0.5, "final_state": -0.03}}, {"atom": "O216", "which": "3.2 Å from the defect's centre", "place": "1.9 Å into the amorphous Al₂O₃ from interface 1", "bonds_angstrom": {"Al127": 1.716, "Al214": 1.756}, "bond_angles_degrees": [139], "iao_charge": -0.94, "O 1s shift, eV": {"HSE06": -2.23, "r²SCAN": -2.2, "PBEsol": -2.13}, "parts_of_PBEsol's_shift_eV": {"initial_state": -1.54, "final_state": -0.59}, "change_eV": {"HSE06": -0.22, "r²SCAN": -0.21, "PBEsol": -0.21}, "parts_of_PBEsol's_change_eV": {"initial_state": -0.17, "final_state": -0.04}}], "near_atoms_angstrom": {"P256": [0.0, 0.0, 0.0], "Si91": [0.88, -1.73, -1.19], "Si94": [-1.82, 0.99, -0.98], "Si98": [1.58, 1.69, -0.04], "Al127": [0.96, 0.21, 2.57], "O109": [1.6, 1.81, 1.61], "O216": [0.83, -1.5, 2.66], "O205": [-0.27, 1.43, 3.04], "Si82": [2.31, -0.49, -2.53], "Si81": [-0.6, 2.31, -2.51], "Si90": [3.54, 0.87, -1.02], "Si89": [0.86, 3.59, -1.23], "Si100": [2.1, -3.33, 0.03], "Si73": [0.85, 0.92, -3.77], "Si86": [-3.24, -0.47, -2.26], "Si83": [-0.57, -3.17, -2.38], "Al153": [0.47, 3.01, 2.65]}, "PBEsol's initial-state changes of the near atoms' lines, with no hole, eV": {"Si91 2p": 0.4, "Si94 2p": 0.5, "Si98 2p": 0.22, "Al127 2p": -0.03, "O109 1s": -0.11, "O216 1s": -0.17, "O205 1s": -0.06, "Si82 2p": 0.0, "Si81 2p": 0.02, "Si90 2p": 0.05, "Si89 2p": 0.01, "Si100 2p": 0.03, "Si73 2p": 0.0, "Si86 2p": 0.09, "Si83 2p": 0.08, "Al153 2p": -0.07}}], "agreement_of_the_functionals_on_the_changes": {"margin": 0.1, "all methods": {"on_each_atom's_sign": {"agree": 2, "disagree": 0}, "on_each_pair's_order": {"agree": 1, "disagree": 0}}, "r²SCAN against HSE06": {"on_each_atom's_sign": {"agree": 2, "disagree": 0}, "on_each_pair's_order": {"agree": 1, "disagree": 0}, "mean_difference": -0.005, "mean_absolute_difference_as_percent_of_the_mean_size": 3.9, "mean_absolute_difference_in_changes_between_atoms_as_percent_of_their_mean_size": 3.9}, "PBEsol against HSE06": {"on_each_atom's_sign": {"agree": 2, "disagree": 0}, "on_each_pair's_order": {"agree": 1, "disagree": 0}, "mean_difference": -0.03, "mean_absolute_difference_as_percent_of_the_mean_size": 10.5, "mean_absolute_difference_in_changes_between_atoms_as_percent_of_their_mean_size": 10.5}}, "median minutes for one hole on 32 CPUs, with each functional starting from the last one's orbitals": {"PBEsol": 3.4, "r²SCAN": 4.0, "HSE06": 19.3}, "run_times": ["single points of the ground state in VASP, in PBEsol, then r²SCAN, then HSE06, 2 runs (254 to 255 atoms): 1,375 to 2,252 s each on 32 vCPUs (AMD EPYC, Intel Xeon).", "single points with a core hole in VASP, in PBEsol, then r²SCAN, then HSE06, 9 runs (254 to 255 atoms): 1,168 to 1,938 s each on 32 vCPUs (AMD EPYC, Intel Xeon)."]}